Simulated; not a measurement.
{"title": "A matched pair for the selective deposition of Mo: MoF₆, with no inhibitor, on F-covered TiN and on Si₃N₄", "precursor": "MoF₆ [molybdenum hexafluoride]", "co-reactant": "H₂ [hydrogen]", "series": ["Selective deposition: MoF₆ [molybdenum hexafluoride], with no inhibitor, on two surfaces. The first is each member in turn, and the second is amorphous Si₃N₄ with 4.3 NH₂ and 4.3 NH per nm²"], "method": "Plane-wave PAW DFT, on periodic slabs. Learned potentials quenched any glass and proposed the poses and paths, and r²SCAN+rVV10 refined the lowest, so it gives the structures, bond lengths and charges. The other functionals' energies are single points on those structures, with hybrids only where the slab has a gap. A lower pose or path may exist, and only a few sorts of first reaction were searched.", "known_errors": "Such calculations failed our test of whether they predict a measured selectivity. A kinetic rule, which we fixed beforehand, turned their energies into a call of growth on one surface, on the other, or with no selectivity. It was right for 22 of 50 published cases (44%), where always saying “no selectivity” is right for 25. Of the 25 selective cases it got 6 and had 3 backwards, and it called 9 of the other 25 selective. Where all the functionals agreed it was right for 19 of 38. On 24 further cases it got 11, as does that same guess. This tests the slabs, the energies and that rule together, and says nothing of any one energy's accuracy. The simpler comparisons of rates that are given here weren't tested themselves, and neither they nor the methods' agreement should be read as a forecast of whether or where a film grows. Each surface is one small, ideal patch, which is taken to stay as it is. A rate is that of the most reactive site that was found, however scarce, so a face with few such sites can seem as reactive as one with many. Steps, grain boundaries, dirt, later reactions, the precursor's decomposition in the gas and the growth of nuclei are left out, so a ratio of first steps' rates isn't a film's selectivity. This method's transition states missed our check against measurements: r²SCAN+rVV10 put 18 of 19, mostly of small molecules on silicon and metals, lower against the gas than experiments do, and was off by 0.38 eV on average (76% of their mean size, or 3.7 decades in a rate at 250 °C), and rev-vdW-DF2 by 0.30 eV (59%). A second check judged r²SCAN+rVV10's mean errors by pass marks that we fixed beforehand. Its measurements are mostly of small molecules, and its desorptions mostly of weakly bound ones, near 200 K. The 55 free-energy barriers to desorption from metals were 22% off, mostly too high, which passes, but is no better than guessing one value for all (rev-vdW-DF2 was 30% off, mostly too low, and misses). Without Au and Ag r²SCAN+rVV10's error is 32%, which would miss. The 31 on bare oxides and graphite were 18% off, which passes (rev-vdW-DF2 was 29% off, and misses). The 20 prefactors of desorption were 1.5 decades off, mostly too high, which only just passes, but is no better than guessing one value for all. The 16 free-energy barriers to a first reaction on metals were 26% off, mostly too low, which misses (rev-vdW-DF2 was 26% off, mostly too low, and misses). The 14 free-energy barriers to a layer's decomposition on metals were 51% off, mostly too high, which misses, and is no better than guessing one value for all (rev-vdW-DF2 was 50% off, and misses). The worst was four times too high, in a perfect layer that left its fragments no free site, and 3 more layers gave no value. The 10 chances that a precursor reacts at a collision were 4.2 decades off, too high in 8, which misses, and is no better than guessing one value for all (rev-vdW-DF2 was 4.0 decades off, too high in 8, and misses). About half of those references are our estimates from the dose that saturates a face, whereas the calculation is for its best site. The 12 chances that H₂ or CH₄ reacts at a collision with a metal were 1.6 decades off, too high in 12, which passes (rev-vdW-DF2 was 1.0 decades off, too high in 10, and passes). The 43 full layers' densities were 27% off, which misses. On metals the outcome was right for 42 of 43 molecules that react on heating, and 18 of 27 that leave whole, which misses. Another 5 of its slowest cases hadn't ended. No rate was checked for a precursor of Mo, Ru or Hf, on a native oxide, or for any precursor on a layer. The Si₃N₄ slab isn't in its lowest form. The values here count from the slab as it was prepared, unless they say otherwise.", "definitions": "Energies are electronic ones, in eV, with no zero-point term. A binding energy, a top and a reaction energy count from the surface and the molecule apart, and are negative where they lie lower. A reaction's top is its highest saddle, or what stands in for one, and its products may lie higher still. Its barrier is that top above the whole molecule's bound state, as it's given. No barrier was searched between that state and the gas or a path's start, so the desorption barrier is taken as the binding's size. A reaction's values are those of the site where its path was followed, and its product may lie lower at another. A table of the fastest reaction's rates takes each method's own fastest at each temperature. A star marks what is bound to the surface, and ·H a molecule or ligand that has taken up a hydrogen.", "rates": {"about": "Rates are by transition-state theory, from each named method's energies on r²SCAN+rVV10's structures, with a value for each temperature. The spread is the range of the methods' logarithms. rev-vdW-DF2 and optB88-vdW are close kin, so their agreement shows little. Gases are ideal, with their translation, rigid rotation, symmetry number and spin. Calculated vibrations are r²SCAN+rVV10's harmonic ones, of the whole molecule and of the surface's light atoms that it engages. A small imaginary one counts as real, and any under 50 cm⁻¹ is raised to that. Estimated vibrations come from a rule of ours, which turns a gas's rigid motions into soft vibrations and is fitted to calculated ones, so their prefactors are only typical ones. On 919 calculated states, most of them outside that fit, it misses the free energy's thermal part by 12% on average (about 13-fold in a rate at 280 °C), and by far more with bulky ligands, so it's shifted to match a like calculated state where there is one. Every site is taken to cover 0.2 nm², to match the calculated one, to ignore its neighbours and to trap each molecule that strikes it while it's empty. Desorption follows from that by detailed balance. “At once” marks a constant over kT/h, about 10¹³ s⁻¹, where this theory fails and no spread is given. A reaction's rate is how fast an unreacted site is converted for good, if that were its only reaction. A product can fall back until its by-product leaves, or until a further step uses it up, which is assumed to take a second. Only the time that a site spends unreacted is counted, so a rate can exceed that step's. The rate includes the wait for a molecule, so it can't exceed the collisions, and methods that all reach that limit may still differ on the barrier. Tunnelling, other conformers and a weakly bound molecule's free gliding are left out, so the spread isn't the whole error. These are single steps on an ideal face, and not rates of growth.", "celsius": [250, 400, 550], "pressures_Pa": {"precursor": 10, "co-reactant": 100}}, "surfaces": {"F-covered TiN": {"is": "TiN(111), with a full layer of F in the places of the next N", "note": "The full, ordered layer is an idealised ending.", "work_function_eV": {"r²SCAN+rVV10": 4.31}}, "Si₃N₄": {"is": "amorphous Si₃N₄ with 4.3 NH₂ and 4.3 NH per nm²", "note": "This is one patch of 1.2 nm² of one glass, whose sites differ from each other and from other patches'. Its top has tetrahedra that share an edge, which may be unusually reactive.", "slab's_band_edges_from_the_vacuum_eV": {"r²SCAN+rVV10": {"highest_filled": -4.53, "lowest_empty": -0.76}, "HSE06-D3(BJ)": {"highest_filled": -5.15, "lowest_empty": -0.75}}}}, "precursor_on_the_clean_surfaces": {"F-covered TiN": {"cell": "0.93 nm², 108 atoms before the gas, 3×3 k-points and 570 eV", "doubts": ["Some of these results are doubtful; see the notes after them."], "whole_molecule": {"held_by": "3 bonds between its F and the face's Ti", "shortest_distances_Å": {"its F to the face's Ti": 1.9}, "its_most_stretched_bond": "Mo–F, by 19%", "bader_charge_of_the_bound_molecule_e": -1.39, "binding_energy_eV": {"r²SCAN+rVV10": -2.11, "rev-vdW-DF2": -1.35, "optB88-vdW": -1.76, "spread": "0.76 eV (36%)"}, "vibrations": "calculated", "desorption": {"log10_prefactor_per_second_at_400_C": 15.6, "log10_rate_constant_per_second": {"r²SCAN+rVV10": [-3.5, 0.8, 3.5], "rev-vdW-DF2": [3.8, 6.5, 8.1], "optB88-vdW": [-0.1, 3.4, 5.6], "spread": [7.3, 5.7, 4.6]}}}, "reactions": "None was found, of the sorts that are searched.", "notes_on_the_results": {"doubts": ["The face has rearranged under the bound molecule, in that 3 of its Ti–N bonds parted. The binding includes that, and no barrier to it was searched for."]}}, "Si₃N₄": {"cell": "1.16 nm², 105 atoms before the gas, 1×1 k-points and 570 eV", "whole_molecule": {"held_by": "1 bond between its Mo and the face's N and 4 hydrogen bonds between its F and the face's H", "shortest_distances_Å": {"its Mo to the face's N": 2.32, "its F to the face's H": 2.12}, "bader_charge_of_the_bound_molecule_e": -0.38, "binding_energy_eV": {"r²SCAN+rVV10": -1.23, "rev-vdW-DF2": -0.95, "optB88-vdW": -1.14, "HSE06-D3(BJ)": -1.15, "spread": "0.28 eV (23%)"}, "vibrations": "calculated", "desorption": {"log10_prefactor_per_second_at_400_C": 17.3, "log10_rate_constant_per_second": {"r²SCAN+rVV10": [7.0, 9.3, 10.8], "rev-vdW-DF2": [9.7, 11.4, 12.5], "optB88-vdW": [7.9, 10.0, 11.3], "HSE06-D3(BJ)": [7.8, 9.9, 11.3], "spread": [2.7, 2.1, 1.7]}}}, "fastest_reaction_by_r²SCAN+rVV10_at_400_C": {"equation": "N–H* + MoF₆ → N–MoF₅* + HF", "doubts": ["Some of these results are doubtful; see the notes after them."], "sort": "exchange of its F with the face's N–H", "lengths_at_its_top_Å": {"N–H, parting": 1.43, "Mo–F, parting": 1.9, "Mo–N, forming": 2.2}, "barrier_eV": {"r²SCAN+rVV10": 0.59, "rev-vdW-DF2": 0.58, "optB88-vdW": 0.62, "HSE06-D3(BJ)": 0.6, "spread": "0.04 eV (7%)"}, "reaction_energy_with_the_by_product_in_the_gas_eV": {"r²SCAN+rVV10": -0.37, "rev-vdW-DF2": -0.33, "optB88-vdW": -0.47, "HSE06-D3(BJ)": -0.64, "spread": "0.31 eV (84%)"}, "desorption_barrier_of_the_by_product_eV": {"r²SCAN+rVV10": 0.44, "rev-vdW-DF2": 0.39, "optB88-vdW": 0.44, "HSE06-D3(BJ)": 0.35, "spread": "0.09 eV (20%)"}, "vibrations": "calculated", "log10_prefactor_per_second_at_400_C": 12.1, "notes_on_the_results": {"doubts": ["Another proposed path, which might be lower, came to nothing in DFT."]}}, "other_reactions": [{"equation": "MoF₆ → MoF₅* + F*, opening one of the face's Si–N bonds", "r²SCAN+rVV10": {"reaction_energy_eV": -1.85}, "notes_on_the_results": {"doubts": ["At 400 °C its product mostly falls back."]}}]}}, "co_reactant_on_the_clean_surface": {"F-covered TiN": {"cell": "0.93 nm², 108 atoms before the gas, 3×3 k-points and 570 eV", "whole_molecule": {"held_by": "no bond or hydrogen bond, going by distances", "shortest_distances_Å": {"its H to the face's F": 2.83}, "bader_charge_of_the_bound_molecule_e": 0.01, "binding_energy_eV": {"r²SCAN+rVV10": -0.04, "rev-vdW-DF2": -0.05, "optB88-vdW": -0.07, "spread": "0.03 eV"}, "vibrations": "calculated", "desorption": {"log10_prefactor_per_second_at_400_C": 11.1, "log10_rate_constant_per_second": {"r²SCAN+rVV10": [11.8, 11.7, 11.6], "rev-vdW-DF2": [11.8, 11.6, 11.5], "optB88-vdW": [11.6, 11.5, 11.4], "spread": [0.2, 0.2, 0.2]}}}, "fastest_reaction_by_r²SCAN+rVV10_at_400_C": {"equation": "F* + H₂ → H* + HF", "sort": "condensation of its H–H with the face's F", "lengths_at_its_top_Å": {"H–H, parting": 0.93, "H–F, forming": 1.21, "H–Ti, forming": 2.0}, "barrier_eV": {"r²SCAN+rVV10": 1.8, "rev-vdW-DF2": 1.88, "optB88-vdW": 1.95, "spread": "0.15 eV (8%)"}, "top_eV": {"r²SCAN+rVV10": 1.75, "rev-vdW-DF2": 1.84, "optB88-vdW": 1.88, "spread": "0.13 eV (7%)"}, "reaction_energy_with_the_by_product_in_the_gas_eV": {"r²SCAN+rVV10": 1.61, "rev-vdW-DF2": 1.5, "optB88-vdW": 1.61, "spread": "0.11 eV (7%)"}, "desorption_barrier_of_the_by_product_eV": "The products lie under 0.1 eV higher apart than where the path ended, which may be a strained state.", "vibrations": "calculated", "log10_prefactor_per_second_at_400_C": 8.7}, "log10_rate_of_the_fastest_reaction_per_site_per_second": {"r²SCAN+rVV10": [-13.8, -9.9, -7.5], "rev-vdW-DF2": [-14.5, -10.5, -8.0], "optB88-vdW": [-15.0, -10.9, -8.3], "spread": [1.2, 1.0, 0.8]}}}, "co_reactant_on_what_the_precursor_leaves_at_250_C": {"Si₃N₄": {"the_fragment": "It's the product of N–H* + MoF₆ → N–MoF₅* + HF. The fragment is taken as given. By r²SCAN+rVV10 at 250 °C and 10 Pa it forms at 10^4.0 s⁻¹ for each site. That first reaction has doubts of its own. An atom that is called the face's may be the fragment's.", "cell": "1.16 nm², 110 atoms before the gas, 1×1 k-points and 570 eV", "whole_molecule": {"held_by": "no bond or hydrogen bond, going by distances", "shortest_distances_Å": {"its H to the face's Si": 3.14}, "bader_charge_of_the_bound_molecule_e": 0.0, "binding_energy_eV": {"r²SCAN+rVV10": -0.08, "rev-vdW-DF2": -0.09, "optB88-vdW": -0.11, "HSE06-D3(BJ)": -0.1, "spread": "0.03 eV"}, "vibrations": "calculated", "desorption": {"log10_prefactor_per_second_at_400_C": 12.4, "log10_rate_constant_per_second": {"r²SCAN+rVV10": [12.7, 12.6, 12.6], "rev-vdW-DF2": [12.6, 12.6, 12.5], "optB88-vdW": [12.4, 12.4, 12.4], "HSE06-D3(BJ)": [12.5, 12.5, 12.4], "spread": [0.3, 0.2, 0.2]}}}, "fastest_reaction_by_r²SCAN+rVV10_at_400_C": {"equation": "MoF₅* + H₂ → MoHF₄* + HF", "doubts": ["Some of these results are doubtful; see the notes after them."], "sort": "transfer of its hydrogen to the fragment's F", "lengths_at_its_top_Å": {"H–H, parting": 2.05, "Mo–F, parting": 3.18, "Mo–H, forming": 1.65}, "barrier_eV": {"r²SCAN+rVV10": 0.89, "rev-vdW-DF2": 0.95, "optB88-vdW": 1.01, "HSE06-D3(BJ)": 0.98, "spread": "0.12 eV (13%)"}, "top_eV": {"r²SCAN+rVV10": 0.81, "rev-vdW-DF2": 0.86, "optB88-vdW": 0.9, "HSE06-D3(BJ)": 0.88, "spread": "0.09 eV (11%)"}, "reaction_energy_with_the_by_product_in_the_gas_eV": {"r²SCAN+rVV10": 1.25, "rev-vdW-DF2": 1.23, "optB88-vdW": 1.31, "HSE06-D3(BJ)": 0.86, "spread": "0.45 eV (36%)"}, "the_same_with_the_product_settled_to_a_lower_form_which_the_rates_do_not_use_eV": {"r²SCAN+rVV10": 1.02, "rev-vdW-DF2": 0.99, "optB88-vdW": 1.09, "HSE06-D3(BJ)": 0.54, "spread": "0.55 eV (54%)"}, "desorption_barrier_of_the_by_product_eV": {"r²SCAN+rVV10": 0.64, "rev-vdW-DF2": 0.59, "optB88-vdW": 0.63, "HSE06-D3(BJ)": 0.6, "spread": "0.05 eV (8%)"}, "vibrations": "calculated", "log10_prefactor_per_second_at_400_C": 9.0, "notes_on_the_results": {"doubts": ["Its saddle is very loose, or another motion's."]}}, "log10_rate_of_the_fastest_reaction_per_site_per_second": {"r²SCAN+rVV10": [-6.8, -4.6, -3.3], "rev-vdW-DF2": [-7.2, -5.0, -3.6], "optB88-vdW": [-7.6, -5.2, -3.8], "HSE06-D3(BJ)": [-7.3, -5.1, -3.7], "spread": [0.8, 0.6, 0.5]}}}, "comparison": {"about": "These are calculated steps on ideal slabs, and no forecast of whether or where a film grows, even where the methods agree. A rule that we built on such steps called 22 of 50 published cases of selective deposition rightly (44%), where always saying “no selectivity” gets 25. What follows comes from the same states as the rates above. The precursor's uptake is how often an empty site gains it for at least a second. Where the bound molecule stays that long, every collision is assumed to count, less any that a calculated saddle before that state turns back. Otherwise it's the collisions times the chance of its likeliest reaction that leaves its central atom there. It has a range where a product can fall back or carry that atom off, or where the whole molecule, if it ignored its neighbours, would fill most sites but leaves within a second, as the further step that uses that state up takes a second or no time. Where r²SCAN+rVV10 has a by-product leave within that second, its calculated exit is the further step, and gives no range.", "log10_of_the_precursor's_uptake_on_F-covered TiN_over_that_on_Si₃N₄": {"r²SCAN+rVV10": [0.2, null, null], "optB88-vdW": [0.5, null, null], "spread": [0.3, null, null]}, "at_400_C": "By r²SCAN+rVV10, on F-covered TiN the precursor soon desorbs, and has no reaction, as far as our few DFT runs show, that leaves its central atom there. On Si₃N₄ the precursor is taken up by reacting (N–H* + MoF₆ → N–MoF₅* + HF), at about 10^3 s⁻¹."}, "run_times": {"about": "Measured hours of all the calculations that this pair draws on, most of which other records share. A card is a GPU.", "programs": ["dft", "dft", "PET-MAD-S 1.6.0", "simple-dftd3 1.7"], "r²SCAN+rVV10": {"core_hours": 310.82}, "rev-vdW-DF2": {"core_hours": 20.35}, "optB88-vdW": {"core_hours": 19.88}, "HSE06-D3(BJ)": {"core_hours": 2.89, "card_hours": 0.09}, "searches, and other runs": {"core_hours": 167.29, "card_hours": 0.1}}}